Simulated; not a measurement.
{"title": "Selective deposition: Mo(NtBu)₂(NMe₂)₂ [bis(tert-butylimido)bis(dimethylamido)molybdenum] on a layer of the inhibitor SiMe₂(NMe₂)₂ [bis(dimethylamino)dimethylsilane] on bare TiN(100)", "layer": {"each_molecule_binds_by": "SiMe₂(NMe₂)₂ → SiC₄H₁₂N* + C₂H₆N*", "molecules_in_the_full_cell": 2, "molecules_per_nm2": 1.1, "note": "The layer is taken as given here, whether or not it would form and last at a process's temperature."}, "notation": "A star marks what is bound to the surface, and an inhibitor's group is written as its formula in square brackets.", "series": [{"series": "Selective deposition: Mo(NtBu)₂(NMe₂)₂ [bis(tert-butylimido)bis(dimethylamido)molybdenum] on a layer of SiMe₂(NMe₂)₂ [bis(dimethylamino)dimethylsilane] on each surface", "what_changes": "the surface"}, {"series": "Selective deposition: each precursor on a layer of SiMe₂(NMe₂)₂ [bis(dimethylamino)dimethylsilane] on bare TiN(100)", "what_changes": "the precursor"}, {"series": "Selective deposition: Mo(NtBu)₂(NMe₂)₂ [bis(tert-butylimido)bis(dimethylamido)molybdenum] on a layer of each inhibitor on bare TiN(100)", "what_changes": "the inhibitor"}], "method": {"slab": "The slab was cut from the bulk crystal, with 4 atomic layers. The lowest 2 are held at the bulk's places. Its pattern was then repeated in a wider cell. Learned potentials proposed the layer's packing. For this record DFT relaxed all but the 80 held atoms of the slab's 214 (Ti₈₀Si₂C₁₂H₃₆N₈₄), in a periodic cell of 13.36 by 13.36 Å at 90° (1.78 nm²) that is 30 Å high. Those atoms and that height are the full layer's.", "dft": "Plane-wave PAW DFT, with a cutoff of 510 eV (around which the plane waves fade out), a 2×2 mesh of k-points shifted from Γ by 0.5 and 0.5 of a step, Gaussian smearing of 0.2 eV and a dipole correction. Each gas is one molecule in a box, at the same cutoff. Structures were converged on r²SCAN+rVV10's own forces, to 0.05 eV/Å, or at worst 0.1, unless a doubt says otherwise, by our optimiser, in which a learned potential only chooses the next point. Each energy is then a single point with a search for lower electronic states, magnetic ones included. The values in optB88-vdW and rev-vdW-DF2 are such single points on r²SCAN+rVV10's structures, and not those methods' own minima or saddles.", "search": "The structures were proposed by the potential PET-MAD (PET-MAD-S 1.6, learned from r²SCAN without spin), with D3(BJ) added. For binding, the whole precursor was dropped on the layer from up to 40 starts, and the lowest were briefly annealed with the layer. A reaction's own start counts as bound too, unless the potential's way in to it has a hump that would hinder it. A lower start behind such a hump is noted, or listed as a reaction if it binds by over 1.8 eV. Each search's energies count from the lowest, in DFT, of a few forms of the layer alone, among them any lower one that it had itself made. These reactions were searched, unless a note says otherwise: the sort that is fastest on the clean face and up to two others, at the roomiest places that the layer leaves, and the likeliest of a few sorts of attack on the inhibitor. For each, the precursor was lowered into the layer from up to 40 starts, held with its bonds half made, and annealed. The lowest structures were climbed to saddles, or scanned along those bonds. Where the top was low, the precursor was also drawn back out by stages, to look for a higher point on its way in. DFT then converged the best path's top and its products, but didn't follow the path between them. A saddle has a negative curvature in DFT along the reacting bonds, and may have soft unstable motions besides. Where none was reached, the top is a structure that springs held, without the springs' energy, which can lie above or below the true saddle. Where the way in has a top too, the values are for the one whose free energy at 500 K is estimated to be higher, and each rate takes whichever is higher by its own method and temperature. A second learned potential also annealed some of the best structures, and its structure is used where DFT found that clearly lower. A lower pose or path, or another reaction altogether, may exist.", "states": "All of these are r²SCAN+rVV10's, unless a key names another method. An atom's number is its place in the cell, and a bonded neighbour is any atom within about 1.3 times the sum of the covalent radii, which at a saddle can be a mere contact. Energies count from the surface before the step, with any arriving gas far away. Atoms' moments are Hirshfeld's. The dipole is the whole cell's, and is positive where its positive end is on top. The room above a site is the mean distance to the inhibitors' nearest heavy atom from points 1.5, 3 and 4.5 Å above it, each counted up to 6 Å. Positions are those of the precursor and the atoms that hold it, with the vacuum along +z.", "rates": "Rates are by transition-state theory, from each named method's energies on r²SCAN+rVV10's structures, with a value for each temperature. The spread is the range of the methods' logarithms. rev-vdW-DF2 and optB88-vdW are close kin, so their agreement shows little. Gases are ideal, with their translation, rigid rotation, symmetry number and spin. Estimated vibrations come from a rule of ours, which turns a gas's rigid motions into soft vibrations and is fitted to calculated ones, so their prefactors are only typical ones. On 919 calculated states, most of them outside that fit, it misses the free energy's thermal part by 12% on average (about 13-fold in a rate at 280 °C), and by far more with bulky ligands, so it's shifted to match a like calculated state where there is one. For a bulky precursor that is bonded or reacting on an insulator's layer, that shift instead comes from fits of ours to how tightly its structure is held, made on about 4,000 calculated states. With each face left out in turn, they miss those states' thermal part by 5% on average (about threefold in a rate at 250 °C). They're less sure in the most crowded states, and at a top that is no saddle. On a conductor's layer the same fits are used, and are less sure, since they were made on insulators. They're corrected there by half of their mean miss on the clean face, for that precursor or else for others. Every site is taken to cover 0.2 nm², to match the calculated one, to ignore its neighbours and to trap each molecule that strikes it while it's empty. Desorption follows from that by detailed balance. “At once” marks a constant over kT/h, about 10¹³ s⁻¹, where this theory fails and no spread is given. A reaction's rate is how fast an unreacted site is converted for good, if that were its only reaction. A product can fall back until its by-product leaves, or until a further step uses it up, which is assumed to take a second. Only the time that a site spends unreacted is counted, so a rate can exceed that step's. The rate includes the wait for a molecule, so it can't exceed the collisions, and methods that all reach that limit may still differ on the barrier. Tunnelling, other conformers and a weakly bound molecule's free gliding are left out, so the spread isn't the whole error. These are single steps on an ideal face, and not rates of growth."}, "known_errors": ["This method's transition states missed our check against measurements: r²SCAN+rVV10 put 18 of 19, mostly of small molecules on silicon and metals, lower against the gas than experiments do, and was off by 0.38 eV on average (76% of their mean size, or 3.7 decades in a rate at 250 °C), and rev-vdW-DF2 by 0.30 eV (59%). A second check judged r²SCAN+rVV10's mean errors by pass marks that we fixed beforehand. Its measurements are mostly of small molecules, and its desorptions mostly of weakly bound ones, near 200 K. The 55 free-energy barriers to desorption from metals were 22% off, mostly too high, which passes, but is no better than guessing one value for all (rev-vdW-DF2 was 30% off, mostly too low, and misses). Without Au and Ag r²SCAN+rVV10's error is 32%, which would miss. The 31 on bare oxides and graphite were 18% off, which passes (rev-vdW-DF2 was 29% off, and misses). The 20 prefactors of desorption were 1.5 decades off, mostly too high, which only just passes, but is no better than guessing one value for all. The 16 free-energy barriers to a first reaction on metals were 26% off, mostly too low, which misses (rev-vdW-DF2 was 26% off, mostly too low, and misses). The 14 free-energy barriers to a layer's decomposition on metals were 51% off, mostly too high, which misses, and is no better than guessing one value for all (rev-vdW-DF2 was 50% off, and misses). The worst was four times too high, in a perfect layer that left its fragments no free site, and 3 more layers gave no value. The 10 chances that a precursor reacts at a collision were 4.2 decades off, too high in 8, which misses, and is no better than guessing one value for all (rev-vdW-DF2 was 4.0 decades off, too high in 8, and misses). About half of those references are our estimates from the dose that saturates a face, whereas the calculation is for its best site. The 12 chances that H₂ or CH₄ reacts at a collision with a metal were 1.6 decades off, too high in 12, which passes (rev-vdW-DF2 was 1.0 decades off, too high in 10, and passes). The 43 full layers' densities were 27% off, which misses. On metals the outcome was right for 42 of 43 molecules that react on heating, and 18 of 27 that leave whole, which misses. Another 5 of its slowest cases hadn't ended. No rate was checked for a precursor of Mo, Ru or Hf, on a native oxide, or for any precursor on a layer.", "The layer is one packing in a small periodic cell, on an ideal slab, and a missing molecule repeats in every cell. A real layer has a range of gaps, and boundaries and dirt, and can spread aside to make room. A co-reactant can also change it, as by hydrolysing a silane's remaining ligands. So these numbers don't say whether a real film grows. No barrier in a layer has been checked against a measurement.", "Forty cases on layers were searched again, from another seed and with twice the effort. In r²SCAN+rVV10, 76 bound states moved by 0.06 eV on average (5% of the binding), and three were lower by 0.2 to 0.9 eV. 126 reactions' tops moved by 0.15 eV (13% of their mean distance from the gas's level): 12 were lower by 0.2 to 1.3 eV, and 14 higher by 0.2 to 1.0. So the fastest rate at 250 °C moved over a hundredfold on 17 of 75 faces. Both searches share their potentials and their rules for sites, and can miss the same path.", "Outside the rates, energies are electronic ones, extrapolated to no smearing, with no zero-point, thermal or entropy terms and no spin–orbit coupling. They hold for this slab and coverage, and the slab's size wasn't varied for this case.", "These are calculated steps on ideal slabs, and no forecast of whether or where a film grows, even where the methods agree. A rule that we built on such steps called 22 of 50 published cases of selective deposition rightly (44%), where always saying “no selectivity” gets 25."], "on_the_full_layer": {"the_layer_alone": {"room_above_the_roomiest_site_Å": 3.4, "work_function_eV": 2.37, "dipole_e_Å": 0.16}, "binding": {"value": {"quantity": "adsorption energy of the whole precursor, which is negative where it binds", "eV": {"r²SCAN+rVV10": -0.9, "optB88-vdW": -1.08, "rev-vdW-DF2": -0.71}, "agreement": "The slab's 3 methods with dispersion agree on the sign, and span 0.37 eV, or 41% of r²SCAN+rVV10's value."}, "held_by": "no bond or hydrogen bond, going by distances", "shortest_distances_Å": {"its H to the face's Ti": 2.82}, "height_of_its_Mo_above_the_undisturbed_layer's_highest_heavy_atom_Å": 3.2, "bader_charge_of_the_bound_molecule_e": -0.02}, "reactions": [{"sort": "scission of its Mo–NMe₂ bond", "equation": "Mo(NtBu)₂(NMe₂)₂ → Mo(NtBu)₂(NMe₂)* + NMe₂*", "outcome": "DFT converged a saddle, which in the learned potential leads from the whole precursor to the products. On the way in between the inhibitors, the potential found no hump that lay above both its own top of the reaction and a level 1.1 eV under the gas.", "doubts": ["Some of these results are doubtful; see the notes after them."], "values": [{"quantity": "energy of the saddle, from the layer and the gas apart", "eV": {"r²SCAN+rVV10": 0.56, "optB88-vdW": 0.38, "rev-vdW-DF2": 0.88}, "agreement": "The slab's 3 methods with dispersion agree on the sign, and span 0.50 eV, or 89% of r²SCAN+rVV10's value."}, {"quantity": "barrier, from the bound precursor to the saddle", "eV": {"r²SCAN+rVV10": 1.46, "optB88-vdW": 1.45, "rev-vdW-DF2": 1.59}, "agreement": "The slab's 3 methods with dispersion span 0.14 eV, or 10% of r²SCAN+rVV10's value."}, {"quantity": "that top less the same reaction's on the clean face, each from its own reactants apart, in its own cell and at its own best site, which needn't be the same one", "eV": {"r²SCAN+rVV10": 3.58, "optB88-vdW": 3.0, "rev-vdW-DF2": 3.06}, "agreement": "The slab's 3 methods with dispersion agree on the sign, and span 0.58 eV, or 16% of r²SCAN+rVV10's value."}, {"quantity": "reaction energy with all the products on the surface, from the layer and the gas apart", "eV": {"r²SCAN+rVV10": -0.2, "optB88-vdW": -0.27, "rev-vdW-DF2": 0.22}, "agreement": "The slab's 3 methods with dispersion disagree on the sign, and span 0.49 eV, or 245% of r²SCAN+rVV10's value."}], "states": [{"state": "the reaction's top", "energy_eV": 0.56, "lengths_Å": {"Mo215–N245": 2.9, "N245–Ti135": 2.22}, "height_of_its_Mo_above_the_undisturbed_layer's_highest_heavy_atom_Å": 1.8, "bonded_neighbours_Å": {"Ti135": "N147 2.05, N153 2.09, N152 2.13, N141 2.19, N245 2.22, N115 2.22", "Mo215": "N234 1.76, N220 1.77, N254 1.98", "N245": "C244 1.45, C246 1.46, Ti135 2.22"}, "bader_charges_e": {"Ti135": 1.96, "Mo215": 2.0, "N245": -1.15}, "moments_muB": {"cell": 0.72, "Ti135": 0.03, "Mo215": 0.54, "N245": 0.01}, "work_function_eV": 2.5, "dipole_e_Å": 0.03}, {"state": "the products on the surface", "energy_eV": -0.2, "lengths_Å": {"Mo215–N245": 4.54, "N245–Ti135": 1.99}, "height_of_its_Mo_above_the_undisturbed_layer's_highest_heavy_atom_Å": 2.7, "bonded_neighbours_Å": {"Ti135": "N245 1.99, N147 2.09, N153 2.11, N152 2.15, N141 2.16, N115 2.29", "Mo215": "N220 1.76, N234 1.76, N254 1.98", "N245": "C246 1.43, C244 1.44, Ti135 1.99"}, "bader_charges_e": {"Ti135": 1.99, "Mo215": 1.87, "N245": -1.18}, "moments_muB": {"cell": 0.91, "Ti135": 0.0, "Mo215": 0.79, "N245": 0.02}, "work_function_eV": 2.56, "dipole_e_Å": -0.04}], "positions_Å": {"the reaction's top": "N115 4.00 5.35 10.26; Ti135 3.94 5.37 12.48; N141 6.01 4.67 12.37; N147 2.00 6.03 12.37; N152 3.34 3.34 12.30; N153 4.67 7.33 12.33; Mo215 3.35 6.65 17.12; C216 0.21 8.58 18.61; C217 1.50 9.05 17.92; C218 1.16 10.10 16.86; C219 2.45 9.65 18.95; N220 2.12 7.90 17.29; H221 -0.29 9.42 19.10; H222 -0.48 8.14 17.88; H223 0.44 7.82 19.37; H224 2.05 10.42 16.33; H225 0.72 10.98 17.34; H226 0.44 9.72 16.13; H227 2.72 8.91 19.70; H228 3.37 9.99 18.46; H229 1.98 10.51 19.45; C230 6.03 8.67 19.25; C231 5.90 7.18 18.94; C232 5.57 6.42 20.23; C233 7.22 6.65 18.35; N234 4.86 6.93 17.98; H235 5.13 9.03 19.74; H236 6.18 9.25 18.34; H237 6.88 8.85 19.91; H238 5.55 5.34 20.06; H239 4.59 6.73 20.61; H240 6.32 6.63 21.00; H241 7.49 7.21 17.45; H242 8.03 6.75 19.08; H243 7.12 5.60 18.09; C244 4.98 4.74 15.26; N245 3.71 5.14 14.68; C246 2.70 4.13 14.98; H247 5.43 3.85 14.76; H248 4.91 4.49 16.33; H249 5.72 5.54 15.15; H250 1.72 4.46 14.60; H251 2.93 3.15 14.52; H252 2.57 3.96 16.05; C253 1.16 4.86 18.22; N254 2.57 5.04 17.97; C255 3.34 4.01 18.63; H256 0.59 5.69 17.81; H257 0.79 3.93 17.75; H258 0.94 4.78 19.29; H259 4.40 4.13 18.44; H260 3.18 4.02 19.72; H261 3.04 3.01 18.27"}, "notes_on_the_results": {"doubts": ["Its product has a MoC₁₀H₂₄N₃ with no bond to the face or the layer. Whether that would stay wasn't calculated."]}}, {"sort": "an attack at the N that anchors the inhibitor, with a ligand going to the face's Ti", "equation": "[C₄H₁₂NSi]* + Mo(NtBu)₂(NMe₂)₂ → NMe₂* + [C₄H₁₂NSi]Mo(NtBu)₂(NMe₂)*", "outcome": "DFT converged a saddle, which in the learned potential leads from the whole precursor to the products. On the way in between the inhibitors, the potential found no hump that lay above both its own top of the reaction and a level 1.1 eV under the gas.", "doubts": ["Some of these results are doubtful; see the notes after them."], "values": [{"quantity": "energy of the saddle, from the layer and the gas apart", "eV": {"r²SCAN+rVV10": 1.93, "optB88-vdW": 1.78, "rev-vdW-DF2": 2.2}, "agreement": "The slab's 3 methods with dispersion agree on the sign, and span 0.42 eV, or 22% of r²SCAN+rVV10's value."}, {"quantity": "barrier, from the bound precursor to the saddle", "eV": {"r²SCAN+rVV10": 2.83, "optB88-vdW": 2.85, "rev-vdW-DF2": 2.91}, "agreement": "The slab's 3 methods with dispersion span 0.08 eV, or 3% of r²SCAN+rVV10's value."}, {"quantity": "reaction energy with all the products on the surface, from the layer and the gas apart", "eV": {"r²SCAN+rVV10": 1.0, "optB88-vdW": 0.73, "rev-vdW-DF2": 1.15}, "agreement": "The slab's 3 methods with dispersion agree on the sign, and span 0.42 eV, or 42% of r²SCAN+rVV10's value."}], "states": [{"state": "the reaction's top", "energy_eV": 1.93, "lengths_Å": {"Mo215–N198": 3.72, "N245–Ti139": 2.35, "Mo215–N245": 2.86}, "height_of_its_Mo_above_the_undisturbed_layer's_highest_heavy_atom_Å": 2.0, "bonded_neighbours_Å": {"Ti139": "N145 2.12, N144 2.13, N141 2.13, N142 2.13, N119 2.18, N245 2.35", "N198": "C197 1.47, C199 1.47, Si188 1.77, Ti140 2.44", "Mo215": "N234 1.76, N220 1.76, N254 1.98", "N245": "C246 1.45, C244 1.47, Ti139 2.35"}, "bader_charges_e": {"Ti139": 1.91, "N198": -1.5, "Mo215": 2.01, "N245": -1.14}, "moments_muB": {"cell": 0.65, "Ti139": 0.04, "N198": 0.0, "Mo215": 0.49, "N245": 0.02}, "work_function_eV": 2.45, "dipole_e_Å": 0.07}, {"state": "the products on the surface", "energy_eV": 1.0, "lengths_Å": {"Mo215–N198": 2.2, "N245–Ti139": 2.0, "Mo215–N245": 5.51}, "height_of_its_Mo_above_the_undisturbed_layer's_highest_heavy_atom_Å": 2.6, "bonded_neighbours_Å": {"Ti139": "N245 2.00, N142 2.13, N145 2.13, N141 2.14, N144 2.15, N119 2.25", "N198": "C199 1.49, C197 1.49, Si188 1.85, Mo215 2.20", "Mo215": "N220 1.76, N234 1.76, N254 1.98, N198 2.20", "N245": "C246 1.44, C244 1.44, Ti139 2.00"}, "bader_charges_e": {"Ti139": 1.96, "N198": -1.43, "Mo215": 2.12, "N245": -1.17}, "moments_muB": {"cell": 0.49, "Ti139": 0.0, "N198": 0.01, "Mo215": 0.34, "N245": 0.0}, "work_function_eV": 2.31, "dipole_e_Å": 0.22}], "notes_on_the_results": {"doubts": ["The single point of the reaction's top lies 0.09 eV below the run that made its structure, so the two are probably in different electronic states.", "Bonds that the equation doesn't show have changed in the products on the surface (Ti88–N158 parted), and its energy includes that."]}}], "not_searched": ["The clean face's reaction Mo(NtBu)₂(NMe₂)₂ → C₁₂H₂₉MoN₄* + H*, by C–H scission, with the H going to the face's N wasn't searched here."], "rates": {"celsius": [150, 250, 350], "gas_pressure_Pa": 10, "log10_collisions_with_a_site_per_second": [4.2, 4.1, 4.1], "the_whole_molecule": {"vibrations": "estimated", "entropy_of_adsorption_J_per_mol_K_at_250_C_and_1_bar": -226, "desorption": {"log10_prefactor_per_second_at_250_C": 19.7, "arrhenius_activation_energy_eV_at_250_C": {"r²SCAN+rVV10": 0.79, "optB88-vdW": 0.96}, "log10_rate_constant_per_second": {"r²SCAN+rVV10": [10.3, 12.1, "at once"], "rev-vdW-DF2": [12.6, "at once", "at once"], "optB88-vdW": [8.2, 10.4, 11.9], "spread": [4.4, null, null]}}, "log10_share_of_sites_taken_if_it_did_not_react": {"r²SCAN+rVV10": [-6.2, -8.0, -9.3], "rev-vdW-DF2": [-8.4, -9.9, -10.8], "optB88-vdW": [-4.1, -6.3, -7.8], "spread": [4.3, 3.6, 3.0]}}, "reactions": [{"equation": "Mo(NtBu)₂(NMe₂)₂ → Mo(NtBu)₂(NMe₂)* + NMe₂*", "note": "By r²SCAN+rVV10 at 150 °C its product mostly falls back, so its rate rests on the assumed further step, and would be higher if that is quicker.", "vibrations": "estimated", "over_its_transition_state_from_the_bound_molecule": {"log10_prefactor_per_second_at_250_C": 11.5, "arrhenius_activation_energy_eV_at_250_C": {"r²SCAN+rVV10": 1.38, "rev-vdW-DF2": 1.51, "optB88-vdW": 1.37}, "log10_rate_constant_per_second": {"r²SCAN+rVV10": [-4.9, -1.8, 0.3], "rev-vdW-DF2": [-6.4, -3.0, -0.7], "optB88-vdW": [-4.8, -1.7, 0.4], "spread": [1.6, 1.3, 1.1]}}, "log10_reverse_rate_constant_per_second": {"r²SCAN+rVV10": [1.8, 3.7, 5.0], "rev-vdW-DF2": [3.0, 4.6, 5.7], "optB88-vdW": [3.1, 4.7, 5.8], "spread": [1.3, 1.0, 0.8]}, "log10_rate_of_first_reaching_its_product_per_site_per_second": {"r²SCAN+rVV10": [-11.1, -9.8, -8.9], "rev-vdW-DF2": [-14.9, -12.9, -11.5], "optB88-vdW": [-8.9, -8.0, -7.4], "spread": [6.0, 4.9, 4.1]}, "log10_rate_per_site_per_second_if_it_were_the_only_reaction": {"r²SCAN+rVV10": [-12.9, -13.5, -13.9], "rev-vdW-DF2": [-17.8, -17.5, -17.2], "optB88-vdW": [-12.0, -12.8, -13.3], "spread": [5.8, 4.7, 3.9]}}, {"equation": "[C₄H₁₂NSi]* + Mo(NtBu)₂(NMe₂)₂ → NMe₂* + [C₄H₁₂NSi]Mo(NtBu)₂(NMe₂)*, where the inhibitor's group is in square brackets", "note": "By r²SCAN+rVV10 at 250 °C its product mostly falls back, so its rate rests on the assumed further step, and would be higher if that is quicker.", "vibrations": "estimated", "over_its_transition_state_from_the_bound_molecule": {"log10_prefactor_per_second_at_250_C": 11.2, "log10_rate_constant_per_second": {"r²SCAN+rVV10": [-21.6, -15.3, -11.1], "rev-vdW-DF2": [-22.5, -16.1, -11.7], "optB88-vdW": [-21.9, -15.6, -11.3], "spread": [0.9, 0.8, 0.6]}}, "log10_rate_per_site_per_second_if_it_were_the_only_reaction": {"r²SCAN+rVV10": [-27.9, -25.2, -23.7], "rev-vdW-DF2": [-30.9, -26.8, -25.0], "optB88-vdW": [-26.0, -22.7, -21.6], "spread": [4.9, 4.1, 3.4]}}]}}, "on_the_layer_with_one_molecule_missing": {"the_layer_alone": {"room_above_the_roomiest_site_Å": 6.0, "work_function_eV": 2.55, "dipole_e_Å": -0.01}, "binding": {"value": {"quantity": "adsorption energy of the whole precursor, which is negative where it binds", "eV": {"r²SCAN+rVV10": -3.6, "optB88-vdW": -3.39, "rev-vdW-DF2": -2.89}, "agreement": "The slab's 3 methods with dispersion agree on the sign, and span 0.71 eV, or 20% of r²SCAN+rVV10's value."}, "held_by": "bonding of its N to the face's Ti and bonding of its Mo to the face's N", "shortest_distances_Å": {"its N to the face's Ti": 1.93}, "height_of_its_Mo_above_the_undisturbed_layer's_highest_heavy_atom_Å": -0.7, "bader_charge_of_the_bound_molecule_e": -1.19}, "reactions": [{"sort": "scission of its Mo–NMe₂ bond", "equation": "Mo(NtBu)₂(NMe₂)₂ → Mo(NtBu)₂(NMe₂)* + NMe₂*", "outcome": "DFT converged a saddle. On the way in between the inhibitors, the potential found no hump that lay above both its own top of the reaction and a level 1.1 eV under the gas.", "doubts": ["Some of these results are doubtful; see the notes after them."], "values": [{"quantity": "energy of the saddle, from the layer and the gas apart", "eV": {"r²SCAN+rVV10": -1.9, "optB88-vdW": -1.78, "rev-vdW-DF2": -1.25}, "agreement": "The slab's 3 methods with dispersion agree on the sign, and span 0.65 eV, or 34% of r²SCAN+rVV10's value."}, {"quantity": "barrier, from the bound precursor to the saddle", "eV": {"r²SCAN+rVV10": 1.7, "optB88-vdW": 1.61, "rev-vdW-DF2": 1.65}, "agreement": "The slab's 3 methods with dispersion span 0.09 eV, or 5% of r²SCAN+rVV10's value."}, {"quantity": "that top less the same reaction's on the clean face, each from its own reactants apart, in its own cell and at its own best site, which needn't be the same one", "eV": {"r²SCAN+rVV10": 1.12, "optB88-vdW": 0.84, "rev-vdW-DF2": 0.93}, "agreement": "The slab's 3 methods with dispersion agree on the sign, and span 0.28 eV, or 25% of r²SCAN+rVV10's value."}, {"quantity": "reaction energy with all the products on the surface, from the layer and the gas apart", "eV": {"r²SCAN+rVV10": -3.47, "optB88-vdW": -3.23, "rev-vdW-DF2": -2.69}, "agreement": "The slab's 3 methods with dispersion agree on the sign, and span 0.78 eV, or 22% of r²SCAN+rVV10's value."}], "states": [{"state": "the reaction's top", "energy_eV": -1.9, "lengths_Å": {"Mo188–N218": 2.56, "N218–Ti134": 2.28}, "height_of_its_Mo_above_the_undisturbed_layer's_highest_heavy_atom_Å": -0.5, "bonded_neighbours_Å": {"Ti134": "N146 2.08, N147 2.10, N114 2.14, N152 2.16, N151 2.17, N218 2.28", "Mo188": "N207 1.77, N193 1.92, N227 2.23, N218 2.56, Ti128 2.73", "N218": "C219 1.46, C217 1.46, Ti134 2.28, Mo188 2.56"}, "bader_charges_e": {"Ti134": 1.92, "Mo188": 1.68, "N218": -1.12}, "work_function_eV": 2.55, "dipole_e_Å": -0.03}, {"state": "the products on the surface", "energy_eV": -3.47, "lengths_Å": {"Mo188–N218": 4.43, "N218–Ti134": 1.96}, "height_of_its_Mo_above_the_undisturbed_layer's_highest_heavy_atom_Å": -0.7, "bonded_neighbours_Å": {"Ti134": "N218 1.96, N152 2.11, N151 2.12, N147 2.15, N146 2.15, N114 2.27", "Mo188": "N207 1.77, N193 1.96, N227 2.16, N158 2.25", "N218": "C217 1.44, C219 1.44, Ti134 1.96"}, "bader_charges_e": {"Ti134": 1.98, "Mo188": 1.47, "N218": -1.19}, "work_function_eV": 2.69, "dipole_e_Å": -0.17}], "positions_Å": {"the reaction's top": "N114 1.33 4.02 10.26; Ti123 -1.34 9.30 12.40; Ti128 0.08 6.69 12.30; Ti134 1.29 4.08 12.40; Ti140 -2.67 5.34 12.49; N146 -0.70 4.66 12.25; N147 2.04 6.04 12.31; N151 0.65 2.01 12.40; N152 3.33 3.35 12.40; Mo188 -1.04 6.64 14.79; C189 -3.56 5.89 16.84; C190 -3.46 4.94 15.64; C191 -4.89 4.72 15.13; C192 -2.96 3.57 16.13; N193 -2.57 5.50 14.60; H194 -4.01 6.84 16.54; H195 -2.56 6.09 17.22; H196 -4.17 5.45 17.63; H197 -4.90 3.88 14.43; H198 -5.54 4.43 15.96; H199 -5.29 5.62 14.66; H200 -2.01 3.67 16.65; H201 -2.83 2.89 15.29; H202 -3.69 3.14 16.82; C203 1.53 7.68 17.80; C204 0.14 7.02 17.74; C205 0.18 5.67 18.46; C206 -0.85 7.92 18.50; N207 -0.26 6.83 16.37; H208 2.28 7.05 17.31; H209 1.52 8.65 17.29; H210 1.83 7.84 18.84; H211 -0.80 5.18 18.41; H212 0.92 5.00 18.02; H213 0.44 5.81 19.51; H214 -0.89 8.92 18.07; H215 -0.54 8.02 19.54; H216 -1.86 7.50 18.49; C217 1.96 5.23 15.16; N218 0.73 4.82 14.48; C219 0.23 3.64 15.18; H220 1.82 5.28 16.25; H221 2.78 4.52 14.97; H222 2.27 6.21 14.82; H223 0.96 2.81 15.16; H224 -0.69 3.28 14.72; H225 0.01 3.85 16.24; C226 -2.66 9.12 15.24; N227 -1.37 8.83 14.59; C228 -0.36 9.67 15.24; H229 -3.46 8.51 14.81; H230 -2.94 10.18 15.11; H231 -2.62 8.91 16.32; H232 0.63 9.41 14.84; H233 -0.33 9.52 16.32; H234 -0.56 10.73 15.04"}, "notes_on_the_results": {"doubts": ["Its saddle wasn't followed down to the reactants and the products."]}}], "not_searched": ["No further reaction was searched, since in the learned potential the precursor reacts freely with the face itself."], "note_on_the_rates": "The bound precursor hardly leaves at these temperatures, so its metal is taken up however slowly it then reacts.", "rates": {"celsius": [150, 250, 350], "gas_pressure_Pa": 10, "log10_collisions_with_a_site_per_second": [4.2, 4.1, 4.1], "the_whole_molecule": {"vibrations": "estimated", "entropy_of_adsorption_J_per_mol_K_at_250_C_and_1_bar": -332, "desorption": {"log10_prefactor_per_second_at_250_C": 25.2, "arrhenius_activation_energy_eV_at_250_C": {"r²SCAN+rVV10": 3.52, "rev-vdW-DF2": 2.81, "optB88-vdW": 3.3}, "log10_rate_constant_per_second": {"r²SCAN+rVV10": [-16.7, -8.7, -3.3], "rev-vdW-DF2": [-8.3, -1.9, 2.5], "optB88-vdW": [-14.2, -6.6, -1.5], "spread": [8.4, 6.8, 5.8]}}, "log10_share_of_sites_taken_if_it_did_not_react": {"r²SCAN+rVV10": [0.0, 0.0, 0.0], "rev-vdW-DF2": [0.0, 0.0, 0.0], "optB88-vdW": [0.0, 0.0, 0.0], "spread": [0.0, 0.0, 0.0]}}, "reactions": [{"equation": "Mo(NtBu)₂(NMe₂)₂ → Mo(NtBu)₂(NMe₂)* + NMe₂*", "vibrations": "estimated", "over_its_transition_state_from_the_bound_molecule": {"log10_prefactor_per_second_at_250_C": 14.1, "arrhenius_activation_energy_eV_at_250_C": {"r²SCAN+rVV10": 1.74, "rev-vdW-DF2": 1.69, "optB88-vdW": 1.65}, "log10_rate_constant_per_second": {"r²SCAN+rVV10": [-6.6, -2.7, 0.0], "rev-vdW-DF2": [-6.0, -2.2, 0.5], "optB88-vdW": [-5.6, -1.8, 0.8], "spread": [1.0, 0.9, 0.8]}}, "log10_reverse_rate_constant_per_second": {"r²SCAN+rVV10": [-7.1, -3.3, -0.8], "rev-vdW-DF2": [-5.6, -2.1, 0.2], "optB88-vdW": [-5.7, -2.2, 0.2], "spread": [1.5, 1.2, 1.0]}, "log10_chance_that_a_colliding_molecule_reacts_before_it_leaves": {"r²SCAN+rVV10": [0.0, 0.0, 0.0], "rev-vdW-DF2": [0.0, -0.5, -2.5], "optB88-vdW": [0.0, 0.0, 0.0], "spread": [0.0, 0.5, 2.5]}, "log10_rate_per_site_per_second": {"r²SCAN+rVV10": [-6.6, -2.7, 0.0], "rev-vdW-DF2": [-6.0, -2.2, 0.0], "optB88-vdW": [-5.6, -1.8, 0.4], "spread": [1.0, 0.9, 0.4]}}]}}, "run_times": ["annealing of the layer with the learned potential PET-MAD and D3(BJ), 2 runs (187 to 214 atoms): 506 to 671 s each on 16 vCPUs (AMD EPYC).", "search for the precursor's poses on the layer with the learned potential PET-MAD and D3(BJ), 2 runs (234 to 261 atoms): 1,262 to 1,752 s each on 16 vCPUs (AMD EPYC, Intel Xeon).", "search for the precursor's reaction in the layer with the learned potential PET-MAD and D3(BJ), 3 runs (234 to 261 atoms): 3,607 to 6,898 s each on 16 vCPUs (AMD EPYC, Intel Xeon).", "r²SCAN+rVV10 relaxation of a molecule in the DFT code, with the learned potential PET-MAD choosing the steps (47 atoms): 48 s on 16 vCPUs (AMD EPYC).", "r²SCAN+rVV10 single point of a molecule in the DFT code, with a search for lower electronic states (47 atoms): 57 s on 16 vCPUs (AMD EPYC).", "r²SCAN+rVV10 relaxation, with the learned potential PET-MAD choosing the steps, 7 runs (261 atoms): 291 to 634 s each on 32 vCPUs (AMD EPYC, Intel Xeon).", "anneals by molecular dynamics, and relaxations with a learned potential, and not DFT, 7 runs (234 to 261 atoms): 97 to 375 s each on one shared H100.", "r²SCAN+rVV10 single point, with a search for lower electronic states, 8 runs (261 atoms): 424 to 2,026 s each on 32 vCPUs (AMD EPYC, Intel Xeon).", "r²SCAN+rVV10 relaxation, with the learned potential PET-MAD choosing the steps, 6 runs (187 to 234 atoms): 166 to 1,322 s each on 16 vCPUs (AMD EPYC, Intel Xeon).", "r²SCAN+rVV10 single point, with a search for lower electronic states, 5 runs (187 to 234 atoms): 1,073 to 5,170 s each on 16 vCPUs (AMD EPYC, Intel Xeon).", "r²SCAN+rVV10 search for a saddle in the DFT code, with the learned potential PET-MAD choosing the steps, 6 runs (261 atoms): 515 to 2,213 s each on 32 vCPUs (AMD EPYC, Intel Xeon).", "rev-vdW-DF2 single point, with a search for lower electronic states, 5 runs (187 to 234 atoms): 500 to 828 s each on 16 vCPUs (AMD EPYC, Intel Xeon).", "optB88-vdW single point, with a search for lower electronic states, 5 runs (187 to 234 atoms): 551 to 2,062 s each on 16 vCPUs (AMD EPYC, Intel Xeon).", "rev-vdW-DF2 single point of a molecule in the DFT code, with a search for lower electronic states (47 atoms): 36 s on 16 vCPUs (AMD EPYC).", "optB88-vdW single point of a molecule in the DFT code, with a search for lower electronic states (47 atoms): 43 s on 16 vCPUs (AMD EPYC).", "rev-vdW-DF2 single point, with a search for lower electronic states, 5 runs (261 atoms): 340 to 1,418 s each on 32 vCPUs (AMD EPYC, Intel Xeon).", "optB88-vdW single point, with a search for lower electronic states, 5 runs (261 atoms): 313 to 880 s each on 32 vCPUs (AMD EPYC, Intel Xeon).", "r²SCAN+rVV10 search for a saddle in the DFT code, with the learned potential PET-MAD choosing the steps (234 atoms): 9,314 s on 16 vCPUs (Intel Xeon)."]}